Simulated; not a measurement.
{"formula": "MgPtAgIn", "space_group": "F-43m", "property": "orbital make-up of the electronic states", "method": {"name": "r²SCAN, with Löwdin's projections of the states", "program": "our DFT code", "known_error": "In our tests on 61 crystals, our DFT code and VASP agreed within 0.05 eV on a centre and 1 point on a share nine times in ten, but another choice of orbitals often changes a share by 10 to 60% of itself, and typically moves a centre by 0.1 eV, or by 0.3 for an early metal's d and 0.7 for a metal's p."}, "notes": ["Our DFT code projects the states on free atoms' orbitals, made orthogonal by Löwdin's method, and our own script averages over energy, so counts and shares are approximate.", "A shell's centre is the mean energy of the middle 80% of its filled states, over all its element's atoms, and its marks are the means around their 10% and 90% points. Its count includes its share of the bonds, so a formally empty shell has one too.", "Energies are from the Fermi level, and states are counted down to −12 eV, or −17 for In 5s and In 5p. A shell may have gaps between its marks, so its centre is a mean and needn't be a level. Weight in a distant band can pull a mark far out, and the centre too.", "Densities of states are of both spins, and are converged to about 5%, except beside narrow peaks and in dips. Those at the Fermi level are averaged over about 0.1 eV, so beside a steep edge they take in its tail.", "The rest of the states lies in shells that aren't named, such as most elements' outer s, or in no orbital, as between the atoms. Most metals' empty p shells aren't projected on, so their neighbours' counts and shares take in part of that weight.", "These states are calculated without spin–orbit coupling, which would split In 5p and Pt 5d."], "values": {"filled_shells": {"Pt 5d": {"electrons_per_atom": 9.3, "centre_eV": -3.25, "lower_mark_eV": -4.8, "upper_mark_eV": -2.0}, "Ag 4d": {"electrons_per_atom": 9.8, "centre_eV": -5.61, "lower_mark_eV": -6.3, "upper_mark_eV": -4.2}, "In 5s": {"electrons_per_atom": 1.3, "centre_eV": -6.56, "lower_mark_eV": -8.7, "upper_mark_eV": -1.7}, "In 5p": {"electrons_per_atom": 2.8, "centre_eV": -3.56, "lower_mark_eV": -6.7, "upper_mark_eV": -0.6}}, "states_at_the_fermi_level_per_eV_per_atom": 0.28, "mean_states_per_eV_per_atom_in_ranges_from_the_fermi_level": {"−1.5 to 0 eV": 0.33, "−0.3 to 0 eV": 0.29, "0 to 0.3 eV": 0.27, "0 to 1.5 eV": 0.23}, "shares_at_the_fermi_level_percent": {"In 5p": 43, "Pt 5d": 20, "In 5s": 8, "Ag 4d": 4, "the rest": 26}, "states_at_the_fermi_level_per_eV_per_atom_of_its_element": {"Pt 5d": 0.23, "Ag 4d": 0.043, "In 5s": 0.084, "In 5p": 0.47}}, "structure": {"cell": {"a": 6.543}, "sites": [["Mg", "4a", 0, 0, 0], ["Pt", "4c", 0.25, 0.25, 0.25], ["Ag", "4d", 0.75, 0.75, 0.75], ["In", "4b", 0.5, 0.5, 0.5]], "relaxed_in": "r²SCAN", "starting_structure": "a calculated one from the Alexandria database"}, "ground_state": {"method": "r²SCAN", "program": "our DFT code", "energy_above_hull_meV_per_atom": 36, "magnetic_order": "none"}, "notes_on_the_results": {"notes": ["Within 1.5 eV of the Fermi level the density of states, per eV and atom and averaged over about 0.1 eV, is highest (0.37) at −1.05 eV. Within 1.5 eV of the Fermi level it is lowest (0.19) at +1.25 eV."]}, "run_times": {"this_property": ["Our DFT code, r²SCAN single point with density of states (4 atoms, 10×10×10 k-mesh, 17×17×17 k-mesh for the density of states): 15 s on 4 vCPUs (AMD EPYC)."]}}